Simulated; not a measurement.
{"formula": "BaHfSi3O9", "space_group": "P-6c2", "property": "surface energy and band edges", "of": {"face": "(1 1 -2 0)", "termination": "half a plane of Si2O4, with O at 0.18 Å beneath it as cut"}, "method": {"name": "r²SCAN on a slab, with HSE06 for the band edges that are marked so", "program": "dft", "known_error": "In our tests on ten faces, ionisation energies were on average 0.4 eV off in HSE06 and 0.8 in r²SCAN, and up to 1.1 and 1.7 too low (MgO), and seven faces' affinities 0.3 and 0.4 eV off on average, and up to 0.9 and 1.2; the surface energy is untested."}, "notes": ["The cut parts groups that share a corner in the crystal, and leaves the bridging O on only one of them. Such a face may bond again in a way that wasn't found, and lie much lower.", "The band edges are the crystal's own, and leave out the face's states in the gap.", "The cut leaves half of one plane on each side, and a face that ends in a whole plane can have very different values.", "The cut breaks 3.4 Ba–O (2.78 Å), 3.4 Hf–O (2.07 Å) and 3.4 Si–O (1.64 Å) bonds per nm², besides 4.3 Ba–O (3.55 Å) contacts, for the two new faces together.", "The slab is bare and stoichiometric. A learned potential (PET-OMat) chose its cut and starting positions, from which r²SCAN relaxed it, with its middle held. A reconstruction may have been missed.", "The values leave out spin–orbit coupling.", "The remaining notes are on the crystal's structure and ground state.", "The gap in r²SCAN is typically 20 to 30% too narrow, by our tests."], "caution": "Some of these results are doubtful; see the notes after them.", "values": {"surface_energy_J_per_m2": 1.52, "ionisation_energy_eV": 7.86, "electron_affinity_eV": 2.53, "ionisation_energy_hse06_eV": 8.67, "electron_affinity_hse06_eV": 2.2, "gap_at_face_eV": 2.82, "filled_surface_states_above_valence_top_eV": 1.71, "empty_surface_states_below_conduction_bottom_eV": 0.8, "tensile_surface_stress_averaged_over_directions_N_per_m": 1.6, "outer_atoms_move_out_from_slab_middle_A": {"Si": -0.67, "O": -0.09}}, "structure": {"cell": {"a": 6.772, "c": 10.021}, "sites": [["Ba", "2a", 0, 0, 0], ["Hf", "2c", "1/3", "2/3", 0], ["Si", "6k", 0.4443, 0.0529, 0.25], ["O", "6k", 0.4202, 0.2827, 0.25], ["O", "12l", 0.0869, 0.4081, 0.1165]], "relaxed_in": "r²SCAN", "starting_structure": "a calculated one from the Materials Project", "slab": {"atoms": 168, "thickness_A": 20.3, "surface_cell": {"a": 10.02, "b": 11.73, "gamma": 90.0}}}, "ground_state": {"method": "r²SCAN", "program": "dft", "energy_above_hull_meV_per_atom": 0, "magnetic_order": "none"}, "notes_on_the_results": {"notes": ["Relaxing moves O atoms by up to 1.8 Å, so the values are of a face that has rearranged, and may no longer end as it was cut.", "The face's states suggest that broken Si–O bonds are left dangling, and a face that rebonds can have a far lower energy and other band edges."]}, "run_times": {"this_property": ["The learned potential PET-OMat, first guess at the structure, which DFT may not use (28 atoms): 8 s on 4 vCPUs (AMD EPYC).", "The learned potential PET-OMat, screening and relaxations of candidate slabs, 6 runs: from 3.0 min (at most 128 atoms, 1 face) to 9.8 min (at most 128 atoms, 9 faces) on 16 vCPUs, summing to 37 min.", "r²SCAN single point, 21 runs: from 26 s (56 atoms, 6 k-points, cell with vacuum) to 16 min (140 atoms, 32 k-points, cell with vacuum) on 16 vCPUs (AMD EPYC), summing to 67 min.", "r²SCAN single point, 7 runs: from 23 s (28 atoms, 30 k-points) to 4.7 min (28 atoms, 576 k-points) on 4 vCPUs, summing to 10 min.", "r²SCAN relaxation in a fixed cell, 7 runs (cell with vacuum): from 75 s (112 atoms, 4 k-points, 8 steps) to 5.0 min (168 atoms, 8 k-points, 7 steps) on 16 vCPUs (AMD EPYC), summing to 21 min.", "r²SCAN single point with band energies, 3 runs (cell with vacuum): from 4.2 min (84 atoms, 48 k-points, bands at 14 k-points) to 8.1 min (168 atoms, 15 k-points, bands at 14 k-points) on 16 vCPUs (AMD EPYC), summing to 17 min.", "r²SCAN single point with band energies (28 atoms, 18 k-points, bands at 1 k-point): 13 s on 4 vCPUs (AMD EPYC).", "HSE06 single point with band energies (28 atoms, 18 k-points, bands at 1 k-point): 29 s on 16 vCPUs (AMD EPYC).", "HSE06 single point (56 atoms, 6 k-points, cell with vacuum): 33 min on 16 vCPUs (AMD EPYC).", "HSE06 single point, 2 runs (112 atoms, cell with vacuum): 43 min (4 k-points) and 2.6 h (6 k-points) on 32 vCPUs (AMD EPYC).", "Together these used 153 vCPU-hours.", "These runs were for 7 cuts of its faces together."]}}